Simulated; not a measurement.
{"formula": "MgRhAuZn", "space_group": "Pmmm", "property": "electric field gradients and quadrupole couplings", "method": {"name": "r²SCAN", "program": "dft", "known_error": "These runs use's own PAW data, which differ from the ground state's."}, "notes": ["The gradients are for atoms at rest. Vzz is the tensor's principal value of largest size. A coupling is the size of eQVzz/h, for the isotope's tabulated quadrupole moment Q (Stone, IAEA, INDC(NDS)-0833, 2021).", "Spin–orbit coupling is left out, which can move the gradients at and beside Au. In our tests it moved some heavy elements' by next to nothing, and Bi's in Bi₂Se₃ by over half."], "caution": "Some of these results are doubtful; see the notes after them.", "structure": {"cell": {"a": 3.521, "b": 4.105, "c": 4.142}, "sites": [["Mg", "1a", 0, 0, 0], ["Rh", "1d", 0.5, 0, 0.5], ["Au", "1f", 0.5, 0.5, 0], ["Zn", "1g", 0, 0.5, 0.5]], "relaxed_in": "r²SCAN", "starting_structure": "a calculated one from the Alexandria database"}, "values": {"sites": {"Mg": {"Vzz_1e21_V_per_m2": 1.11, "asymmetry": 0.33, "isotope": "25Mg", "quadrupole_coupling_size_MHz": 5.34, "highest_NQR_line_MHz": 1.57}, "Rh": {"Vzz_1e21_V_per_m2": 2.23, "asymmetry": 0.87}, "Au": {"Vzz_1e21_V_per_m2": 30.4, "asymmetry": 0.1, "Vzz_axis": "along a", "isotope": "197Au", "quadrupole_coupling_size_MHz": 402, "highest_NQR_line_MHz": 201}, "Zn": {"Vzz_1e21_V_per_m2": 3.37, "asymmetry": 0.4, "isotope": "67Zn", "quadrupole_coupling_size_MHz": 9.93, "highest_NQR_line_MHz": 2.89}}}, "ground_state": {"method": "r²SCAN", "program": "dft", "energy_above_hull_meV_per_atom": 12, "magnetic_order": "none"}, "notes_on_the_results": {"notes": ["By Löwdin's projections in the DFT code, Au's d orbitals hold 9.77 electrons, and dxy + dx²−y² − (dxz + dyz)/2 − dz² is −0.03, with z along the axis of Vzz. These counts move charge from anions to cations, so they compare only between sites with like neighbours, and to about 0.03 electron. A positive imbalance makes Vzz more positive, but uneven p orbitals, which aren't counted, often outweigh it.", "The gradient at Au is less sure than the known error says. Those of linear gold(I) were 11 to 38% too small, and those of square-planar gold(III) up to 1.9 mm/s off, most of all where the measured one is near zero.", "At Mg, Rh and Zn, a coarser mesh of k-points may change the gradient by up to a quarter, or by 0.04 × 10²¹ V/m² where it is small.", "Where the asymmetry is near 1, Vzz's sign and axis say little."]}, "run_times": {"this_property": ["r²SCAN single point with electric field gradients (4 atoms, 16,560 k-points): 2.4 min on 4 vCPUs (Intel Xeon).", "r²SCAN single point with electric field gradients on a coarser k-mesh as a check (4 atoms, 6,272 k-points): 85 s on 4 vCPUs (Intel Xeon).", "r²SCAN single point (4 atoms, 3,456 k-points): 37 s on 4 vCPUs (AMD EPYC).", "Together these used 18 vCPU-minutes."]}}